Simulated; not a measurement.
{"formula": "Ge3F8", "space_group": "P2_1/c", "property": "quasiparticle band gap", "method": {"name": "G₀W₀ from r²SCAN, without phonons or spin–orbit coupling, but for the values that name the coupling", "program": "dft", "known_error": "In our tests on 11 crystals to which it gave over 7 eV, G₀W₀ from r²SCAN missed the measured band gap by 0.45 eV on average and by up to 0.9, and was too wide in all five oxides and too narrow in three of four fluorides."}, "notes": ["For the gap with spin–orbit coupling, each band edge is moved as the coupling moves it in r²SCAN.", "Excitons absorb light below this gap: in our calculations on halides by 0.1 eV in a network with a narrow gap, as in PbI₂, and by 0.5 to 2.3 eV where the gap is wide or the complexes are separate, as in NaCl, LiF and Cs₂TiBr₆.", "The DFT code gives the quasiparticle levels, and our own scripts extrapolate them in plane waves and k-points and interpolate them onto a denser mesh of k-points.", "Coordinates of k are in the reciprocal axes of the conventional cell."], "caution": "Some of these results are doubtful; see the notes after them.", "structure": {"cell": {"a": 4.86, "b": 5.038, "c": 12.606, "beta": 111.89}, "sites": [["Ge", "2a", 0, 0, 0], ["Ge", "4e", 0.3748, 0.0926, 0.3317], ["F", "4e", 0.0159, 0.5602, 0.3623], ["F", "4e", 0.219, 0.6952, 0.0584], ["F", "4e", 0.3317, 0.1867, 0.0375], ["F", "4e", 0.4127, 0.0799, 0.752]], "relaxed_in": "r²SCAN+rVV10", "starting_structure": "a calculated one from the Materials Project"}, "values": {"band_gap_eV": 7.82, "gap_type": "indirect, but nearly direct", "valence_top_at": "zone-boundary point k = (0.5, 0, 0)", "conduction_bottom_at": "near k = (0, 0.33, 0)", "least_direct_gap_eV": 7.83, "least_direct_gap_at": "near k = (0.37, 0, −0.68)", "numerical_error_eV": 0.08, "quasiparticle_weight_at_valence_top": 0.82, "quasiparticle_weight_at_conduction_bottom": 0.84, "gap_between_the_same_states_in_r²SCAN_eV": 5.09, "gap_between_the_same_states_with_bare_exchange_eV": 13.2, "band_gap_with_spin_orbit_eV": 7.81, "least_direct_gap_with_spin_orbit_eV": 7.83}, "ground_state": {"method": "r²SCAN+rVV10", "program": "dft", "energy_above_hull_meV_per_atom": 0, "band_gap_eV": 5.02, "magnetic_order": "none"}, "notes_on_the_results": {"notes": ["G₀W₀ starts from r²SCAN without rVV10, whose gap on this structure is 5.05 eV.", "Other k-points, in another valley or along a flat band, lie so near an edge in energy that whether the gap is direct is too close to tell. Taken at face value, the valence band is about as high at a point near k = (0.31, 0.02, −0.73) as at the zone-boundary point k = (0.5, 0, 0), and the conduction band is 0.01 eV higher at a point near k = (0.34, 0, −0.56) than at a point near k = (0, 0.33, 0).", "In r²SCAN+rVV10 the conduction-band bottom is at a point near k = (0.34, 0, −0.58), where G₀W₀'s band is too near its own bottom to tell which is lower.", "On 18 k-points, with the screening and the empty bands cut off at 100 eV, G₀W₀'s gap is an unconverged 7.60 eV. Extrapolating the mesh, from 8 and 18 points, changes that by −0.02 eV. Extrapolating the basis, by runs with harder PAW files and cutoffs of up to 260 eV on a coarser mesh, and by a remainder that is fitted to higher cutoffs in small cells, changes it by +0.25 eV. An edge lies between the mesh's points, where the correction is interpolated. The numerical error is about ±0.08 eV, mostly from the basis.", "Leaving out phonons usually makes so wide a gap wider than the real one, but G₀W₀ itself can fall short here, and the two errors then partly cancel: against measured gaps with the phonons' narrowing removed, G₀W₀ from r²SCAN was 0.3 eV too narrow in MgO and 0.9 in LiF.", "Spin–orbit coupling changes r²SCAN's gap by under 0.02 eV."]}, "run_times": {"this_property": ["G₀W₀@r²SCAN quasiparticle energies with their ground state, 3 runs (22 atoms): from 23 s (4 k-points, 748 bands, 100 eV screening cutoff) to 62 s (4 k-points, 798 bands, 105 eV screening cutoff) on 4 vCPUs (AMD EPYC), summing to 2.0 min.", "G₀W₀@r²SCAN quasiparticle energies with their ground state, 2 runs (22 atoms): 19 s (18 k-points, 748 bands, 100 eV screening cutoff) and 37 s (4 k-points, 1,476 bands, 165 eV screening cutoff) on 16 vCPUs (AMD EPYC).", "G₀W₀@r²SCAN quasiparticle energies with their ground state (22 atoms, 4 k-points, 2,824 bands, 260 eV screening cutoff): 75 s on 60 vCPUs (Intel Xeon).", "r²SCAN+rVV10 single point with band energies, 2 runs (22 atoms, 32 k-points): 14 s (bands at 5 k-points) and 16 s (bands at 8 k-points) on 4 vCPUs (AMD EPYC).", "r²SCAN single point (22 atoms, 32 k-points): 11 s on 4 vCPUs (AMD EPYC).", "r²SCAN single point (22 atoms, 128 k-points): 10 s on 16 vCPUs (AMD EPYC).", "r²SCAN single point with band energies, 3 runs (22 atoms, 32 k-points): from 8 s (bands at 27 k-points) to 13 s (bands at 91 k-points) on 16 vCPUs (AMD EPYC), summing to 31 s.", "r²SCAN+SOC single point with band energies (22 atoms, 32 k-points, with a search for the band edges over many further k-points): 15 s on 16 vCPUs (AMD EPYC).", "r²SCAN single point with band energies (22 atoms, 32 k-points, bands at 5 k-points): 12 s on 4 vCPUs (AMD EPYC).", "Together these used 1.9 vCPU-hours."]}}